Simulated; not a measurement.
{"formula": "Au6Al2Ge", "space_group": "C2/m", "property": "plasma frequency and Fermi velocity", "method": {"name": "r²SCAN", "program": "The DFT code and BoltzTraP2 26.3.1", "known_error": "In our tests on 28 metals, its plasma frequencies missed the measured ones by 13% in the median and were mostly too high, most of all in the magnets Fe and FeSn, at 1.7 and 2.6 times the measured."}, "notes": ["BoltzTraP2 interpolated the bands from 951 irreducible k-points. The sums over the Fermi surface are at 300 K, without spin–orbit coupling. The plasma frequency is Drude's, unscreened. All electrons are taken to have one mean free path λ, which isn't calculated. Correlations that make electrons heavier are left out."], "values": {"plasma_frequency_eV": 5.97, "rms_fermi_velocity_1e5_m_per_s": 9.59, "resistivity_times_mean_free_path_1e-16_ohm_m2": 13.9, "lowest_plasma_frequency_eV": 4.61, "highest_plasma_frequency_eV": 6.74, "resistivity_times_mean_free_path_along_best_axis_1e-16_ohm_m2": 11.4, "resistivity_times_mean_free_path_along_worst_axis_1e-16_ohm_m2": 20.8}, "structure": {"cell": {"a": 8.095, "b": 4.563, "c": 8.954, "beta": 99.13}, "sites": [["Au", "4i", 0.0976, 0, 0.7244], ["Au", "4i", 0.3447, 0, 0.0714], ["Au", "4i", 0.4082, 0, 0.628], ["Al", "4i", 0.2463, 0, 0.3533], ["Ge", "2a", 0, 0, 0]], "relaxed_in": "r²SCAN", "starting_structure": "a calculated one from the Alexandria database"}, "ground_state": {"method": "r²SCAN", "program": "dft", "energy_above_hull_meV_per_atom": 72, "magnetic_order": "none"}, "notes_on_the_results": {"notes": ["The plasma frequency is 6.74 eV along b, 6.35 at 10° from a and 4.61 at 10° from the normal to the ab plane, with a root mean square of 5.97. On their own k-mesh, these sums have 0.27 states per eV and atom at the Fermi level.", "The resistivity times λ is 11.4 × 10⁻¹⁶ Ω m² along b, 12.4 at 10° from a and 20.8 at 10° from the normal to the ab plane, with a harmonic mean of 13.9."]}, "run_times": {"this_property": ["r²SCAN single point with band energies, 5 runs (9 atoms, 288 k-points): from 10 s (bands at 141 k-points) to 21 s (bands at 951 k-points) on 16 vCPUs (AMD EPYC), summing to 77 s.", "BoltzTraP2, band interpolation and Boltzmann transport, 3 runs (9 atoms, 6 bands): from 13 s (349 irreducible k-points) to 22 s (951 irreducible k-points) on 4 vCPUs (AMD EPYC), summing to 49 s.", "Together these used 24 vCPU-minutes."]}}